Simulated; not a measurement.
{"formula": "Tl5BrF4", "space_group": "C2/m", "property": "band gap", "method": {"name": "HSE06, without phonons or spin–orbit coupling, but for the values that name the coupling", "program": "dft", "known_error": "In our tests on ten halides of Tl or Pb, HSE06 without spin–orbit coupling missed the measured gap by 0.3 eV on average, either way."}, "notes": ["The change that spin–orbit coupling makes to the gap is from HSE06 made self-consistent with it.", "In our tests on five halides of Tl or Pb, HSE06's gap with the coupling was 0.4 to 1.0 eV narrower than the measured one.", "Coordinates of k are in the reciprocal axes of the conventional cell."], "structure": {"cell": {"a": 12.84, "b": 3.937, "c": 10.35, "beta": 117.66}, "sites": [["Tl", "2a", 0, 0, 0], ["Tl", "4i", 0.1943, 0, 0.8285], ["Tl", "4i", 0.3625, 0, 0.6266], ["Br", "2c", 0, 0, 0.5], ["F", "4i", 0.2047, 0, 0.2494], ["F", "4i", 0.4477, 0, 0.1501]], "relaxed_in": "r²SCAN+rVV10", "starting_structure": "a calculated one from the Alexandria database"}, "values": {"band_gap_eV": 2.44, "gap_type": "indirect", "valence_top_at": "Γ", "conduction_bottom_at": "zone-boundary point k = (0.5, 0.5, −0.5)", "least_direct_gap_eV": 2.71, "least_direct_gap_at": "zone-boundary point k = (0, 0, 0.5)", "band_gap_with_spin_orbit_eV": 2.27, "least_direct_gap_with_spin_orbit_eV": 2.53}, "ground_state": {"method": "r²SCAN+rVV10", "program": "dft", "energy_above_hull_meV_per_atom": 61, "band_gap_eV": 2.02, "band_gap_with_spin_orbit_eV": 1.85, "magnetic_order": "none"}, "run_times": {"this_property": ["HSE06 single point with band energies, 2 runs (10 atoms): 15 s (36 k-points, bands at 4 k-points) and 20 s (24 k-points, bands at 2 k-points) on 16 vCPUs (Intel Xeon).", "HSE06+SOC single point with band energies (10 atoms, 24 k-points, bands at 2 k-points): 2.8 min on 16 vCPUs (Intel Xeon).", "Together these used 53 vCPU-minutes."]}}